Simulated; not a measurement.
{"formula": "Zr2Zn2In", "space_group": "Cmmm", "property": "orbital make-up of the electronic states", "method": {"name": "r²SCAN, with Löwdin's projections of the states", "program": "our DFT code", "known_error": "In our tests on 61 crystals, our DFT code and VASP agreed within 0.05 eV on a centre and 1 point on a share nine times in ten, but another choice of orbitals often changes a share by 10 to 60% of itself, and typically moves a centre by 0.1 eV, or by 0.3 for an early metal's d and 0.7 for a metal's p."}, "notes": ["Our DFT code projects the states on free atoms' orbitals, made orthogonal by Löwdin's method, and our own script averages over energy, so counts and shares are approximate.", "A shell's centre is the mean energy of the middle 80% of its filled states, over all its element's atoms, and its marks are the means around their 10% and 90% points. Its count includes its share of the bonds, so a formally empty shell has one too.", "In our tests against measurement (in arXiv:1505.05245 and arXiv:2007.11150), r²SCAN put the d states of Zn and Cd 1.6 to 3.2 eV too high.", "Energies are from the Fermi level, and states are counted down to −17 eV. A shell may have gaps between its marks, so its centre is a mean and needn't be a level. Weight in a distant band can pull a mark far out, and the centre too.", "Densities of states are of both spins, and are converged to about 5%, except beside narrow peaks and in dips. Those at the Fermi level are averaged over about 0.1 eV, so beside a steep edge they take in its tail.", "The rest of the states lies in shells that aren't named, such as most elements' outer s, or in no orbital, as between the atoms. Most metals' empty p shells aren't projected on, so their neighbours' counts and shares take in part of that weight.", "These states are calculated without spin–orbit coupling, which would split In 5p."], "structure": {"cell": {"a": 4.283, "b": 13.59, "c": 3.243}, "sites": [["Zr", "4i", 0, 0.1231, 0], ["Zn", "4j", 0, 0.2976, 0.5], ["In", "2c", 0.5, 0, 0.5]], "relaxed_in": "r²SCAN", "starting_structure": "a calculated one from the Open Quantum Materials Database"}, "values": {"filled_shells": {"Zr 4d": {"electrons_per_atom": 3.4, "centre_eV": -1.58, "lower_mark_eV": -5.2, "upper_mark_eV": -0.3}, "Zn 3d": {"electrons_per_atom": 9.9, "centre_eV": -7.25, "lower_mark_eV": -7.7, "upper_mark_eV": -6.8}, "In 5s": {"electrons_per_atom": 1.2, "centre_eV": -6.05, "lower_mark_eV": -8.1, "upper_mark_eV": -2.8}, "In 5p": {"electrons_per_atom": 2.7, "centre_eV": -2.51, "lower_mark_eV": -6.1, "upper_mark_eV": -0.6}}, "states_at_the_fermi_level_per_eV_per_atom": 0.45, "mean_states_per_eV_per_atom_in_ranges_from_the_fermi_level": {"−1.5 to 0 eV": 0.75, "−0.3 to 0 eV": 0.69, "0 to 0.3 eV": 0.3, "0 to 1.5 eV": 0.45}, "shares_at_the_fermi_level_percent": {"Zr 4d": 74, "In 5p": 11, "Zn 3d": 1, "the rest": 13}, "states_at_the_fermi_level_per_eV_per_atom_of_its_element": {"Zr 4d": 0.83, "Zn 3d": 0.016, "In 5s": 0.01, "In 5p": 0.24}}, "ground_state": {"method": "r²SCAN", "program": "our DFT code", "energy_above_hull_meV_per_atom": 0, "magnetic_order": "none"}, "notes_on_the_results": {"notes": ["Within 1.5 eV of the Fermi level the density of states, per eV and atom and averaged over about 0.1 eV, is highest (1.14) at −0.60 eV. It stays above half of that from −1.28 to −0.08 eV. Within 1.5 eV of the Fermi level it is lowest (0.21) at +0.35 eV."]}, "run_times": {"this_property": ["Our DFT code, r²SCAN single point with density of states (5 atoms, 891 k-points, 5,120-point k-mesh for the density of states): 17 s on 16 vCPUs (AMD EPYC)."]}}